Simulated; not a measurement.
{"formula": "Ca3MgAu6Ge4", "space_group": "Imm2", "property": "electric field gradients and quadrupole couplings", "method": {"name": "r²SCAN", "program": "dft", "known_error": "These runs use's own PAW data, which differ from the ground state's."}, "notes": ["The gradients are for atoms at rest. Vzz is the tensor's principal value of largest size. A coupling is the size of eQVzz/h, for the isotope's tabulated quadrupole moment Q (Stone, IAEA, INDC(NDS)-0833, 2021). A site's number counts its element's sites in the structure's order.", "Spin–orbit coupling is left out, which can move the gradients at and beside Au. In our tests it moved some heavy elements' by next to nothing, and Bi's in Bi₂Se₃ by over half."], "caution": "Some of these results are doubtful; see the notes after them.", "values": {"sites": {"Ca1": {"Vzz_1e21_V_per_m2": 1.34, "asymmetry": 0.35, "isotope": "43Ca", "quadrupole_coupling_size_MHz": 1.32, "highest_NQR_line_MHz": 0.279}, "Ca2": {"Vzz_1e21_V_per_m2": -0.99, "asymmetry": 0.99, "isotope": "43Ca", "quadrupole_coupling_size_MHz": 0.98, "highest_NQR_line_MHz": 0.188}, "Mg": {"Vzz_1e21_V_per_m2": 0.44, "asymmetry": 0.04, "isotope": "25Mg", "quadrupole_coupling_size_MHz": 2.14, "highest_NQR_line_MHz": 0.642}, "Au1": {"Vzz_1e21_V_per_m2": -4.42, "asymmetry": 0.33, "Vzz_axis": "along c", "isotope": "197Au", "quadrupole_coupling_size_MHz": 58.5, "highest_NQR_line_MHz": 29.8}, "Au2": {"Vzz_1e21_V_per_m2": -14.1, "asymmetry": 0.15, "Vzz_axis": "along a", "isotope": "197Au", "quadrupole_coupling_size_MHz": 187, "highest_NQR_line_MHz": 93.8}, "Au3": {"Vzz_1e21_V_per_m2": 35.9, "asymmetry": 0.32, "Vzz_axis": "at 82° to its shortest bond (to Ge)", "isotope": "197Au", "quadrupole_coupling_size_MHz": 475, "highest_NQR_line_MHz": 242}, "Au4": {"Vzz_1e21_V_per_m2": 39.4, "asymmetry": 0.09, "Vzz_axis": "at 82° to its shortest bond (to Ge)", "isotope": "197Au", "quadrupole_coupling_size_MHz": 521, "highest_NQR_line_MHz": 261}, "Ge1": {"Vzz_1e21_V_per_m2": 4.21, "asymmetry": 0.57, "isotope": "73Ge", "quadrupole_coupling_size_MHz": 19.9, "highest_NQR_line_MHz": 3.23}, "Ge2": {"Vzz_1e21_V_per_m2": 4.61, "asymmetry": 0.01, "isotope": "73Ge", "quadrupole_coupling_size_MHz": 21.9, "highest_NQR_line_MHz": 3.64}}}, "structure": {"cell": {"a": 4.49, "b": 13.343, "c": 9.347}, "sites": [["Ca", "2a", 0, 0, 0], ["Ca", "4d", 0, 0.2947, -0.0016], ["Mg", "2b", 0, 0.5, 0.1834], ["Au", "2a", 0, 0, 0.5283], ["Au", "2b", 0, 0.5, 0.8456], ["Au", "4d", 0, 0.1246, 0.2668], ["Au", "4d", 0, 0.3476, 0.3719], ["Ge", "4d", 0, 0.1438, 0.7267], ["Ge", "4d", 0, 0.3298, 0.6484]], "relaxed_in": "r²SCAN", "starting_structure": "a calculated one, made by putting other elements into a structure from the Materials Project or the Crystallography Open Database and relaxing it with the learned potential PET-OMat"}, "ground_state": {"method": "r²SCAN", "program": "dft", "energy_above_hull_meV_per_atom": 25, "magnetic_order": "none"}, "notes_on_the_results": {"notes": ["At Au1, a coarser mesh of k-points changes the gradient by 6%.", "By Löwdin's projections in the DFT code, Au2's d orbitals hold 9.71 electrons, and dxy + dx²−y² − (dxz + dyz)/2 − dz² is 0.00, with z along the axis of Vzz; Au3's d orbitals hold 9.66 electrons, and dxy + dx²−y² − (dxz + dyz)/2 − dz² is −0.05, with z along the axis of Vzz; Au4's d orbitals hold 9.64 electrons, and dxy + dx²−y² − (dxz + dyz)/2 − dz² is −0.06, with z along the axis of Vzz. These counts move charge from anions to cations, so they compare only between sites with like neighbours, and to about 0.03 electron. A positive imbalance makes Vzz more positive, but uneven p orbitals, which aren't counted, often outweigh it.", "The gradient at Au1, Au2, Au3 and Au4 is less sure than the known error says. Those of linear gold(I) were 11 to 38% too small, and those of square-planar gold(III) up to 1.9 mm/s off, most of all where the measured one is near zero.", "At Ca1, Ca2, Mg, Ge1 and Ge2, a coarser mesh of k-points may change the gradient by up to a quarter, or by 0.04 × 10²¹ V/m² where it is small.", "Where the asymmetry is near 1, Vzz's sign and axis say little."]}, "run_times": {"this_property": ["r²SCAN single point with electric field gradients (14 atoms, 675 k-points): 2.1 min on 4 vCPUs (Intel Xeon).", "r²SCAN single point with electric field gradients on a coarser k-mesh as a check (14 atoms, 324 k-points): 2.3 min on 4 vCPUs (Intel Xeon).", "r²SCAN single point (14 atoms, 324 k-points): 17 s on 16 vCPUs (AMD EPYC).", "Together these used 22 vCPU-minutes."]}}